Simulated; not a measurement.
{"formula": "Sr2ZrTaO6", "space_group": "C2/m", "property": "plasma frequency and Fermi velocity", "method": {"name": "r²SCAN", "program": "The DFT code and BoltzTraP2 26.3.1", "known_error": "In our tests on 28 metals, its plasma frequencies missed the measured ones by 13% in the median and were mostly too high, most of all in the magnets Fe and FeSn, at 1.7 and 2.6 times the measured."}, "notes": ["BoltzTraP2 interpolated the bands from 868 irreducible k-points. The sums over the Fermi surface are at 300 K, without spin–orbit coupling. The plasma frequency is Drude's, unscreened. All electrons are taken to have one mean free path λ, which isn't calculated. Correlations that make electrons heavier are left out."], "structure": {"cell": {"a": 9.946, "b": 5.759, "c": 5.79, "beta": 125.45}, "sites": [["Sr", "4i", 0.2494, 0, 0.7438], ["Zr", "2a", 0, 0, 0], ["Ta", "2d", 0, 0.5, 0.5], ["O", "4i", 0.2561, 0, 0.1942], ["O", "8j", 0.0329, 0.2551, 0.2891]], "relaxed_in": "r²SCAN", "starting_structure": "a calculated one from the Alexandria database"}, "values": {"plasma_frequency_eV": 3.48, "rms_fermi_velocity_1e5_m_per_s": 5.29, "resistivity_times_mean_free_path_1e-16_ohm_m2": 21.4, "lowest_plasma_frequency_eV": 3.34, "highest_plasma_frequency_eV": 3.59, "resistivity_times_mean_free_path_along_best_axis_1e-16_ohm_m2": 20.5, "resistivity_times_mean_free_path_along_worst_axis_1e-16_ohm_m2": 22.5}, "ground_state": {"method": "r²SCAN", "program": "dft", "energy_above_hull_meV_per_atom": 47, "magnetic_order": "none"}, "notes_on_the_results": {"notes": ["The plasma frequency is 3.59 eV along b, 3.51 at 2° from c and 3.34 at 2° from the normal to the bc plane, with a root mean square of 3.48. On their own k-mesh, these sums have 0.22 states per eV and atom at the Fermi level.", "The resistivity times λ is 20.5 × 10⁻¹⁶ Ω m² along b, 21.3 at 3° from c and 22.5 at 3° from the normal to the bc plane, with a harmonic mean of 21.4.", "The remaining notes are on the crystal's structure and ground state.", "The crystal's relaxation began in space group P-1 with 10 atoms in the primitive cell, and ended within 0.03 Å of the higher symmetry of space group C2/m."]}, "run_times": {"this_property": ["r²SCAN single point with band energies, 3 runs (10 atoms, 7×7×7 k-mesh): from 14 s (bands at 260 k-points) to 22 s (bands at 868 k-points) on 16 vCPUs (AMD EPYC), summing to 54 s.", "BoltzTraP2, band interpolation and Boltzmann transport, 2 runs (10 atoms, 3 bands): 4 s (260 irreducible k-points) and 6 s (868 irreducible k-points) on 4 vCPUs (AMD EPYC).", "Together these used 15 vCPU-minutes."]}}